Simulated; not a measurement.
{"formula": "La2CrO2Se2", "space_group": "P-1", "property": "electric field gradients and quadrupole couplings", "method": {"name": "r²SCAN", "program": "dft", "known_error": "In our tests on 74 crystals, none a known magnet or with a U, 83 quadrupole couplings lay typically 10% from the measured ones, but small ones can be far off, and in four salts with nearly degenerate d orbitals Fe's Mössbauer splittings were mostly 1.6 to 3 times too large."}, "notes": ["The gradients are for atoms at rest. Vzz is the tensor's principal value of largest size. A coupling is the size of eQVzz/h, for the isotope's tabulated quadrupole moment Q (Stone, IAEA, INDC(NDS)-0833, 2021).", "The gradients are those of the magnetic state, whose order, uneven filling of the orbitals or slight distortion can give a site a gradient or an asymmetry that the structure's symmetry forbids. Where it makes a site's atoms differ, the largest is given. An NQR line leaves out the hyperfine field of that order, which would split it.", "The remaining notes are on the crystal's structure and ground state.", "r²SCAN can choose the wrong magnetic order, or give one to a crystal that really has none.", "r²SCAN puts the magnetic metals Cr, Fe and Co too low in energy beside many of their compounds, so this crystal's energy above the hull may be too high."], "caution": "Some of these results are doubtful; see the notes after them.", "values": {"sites": {"La": {"Vzz_1e21_V_per_m2": 13.0, "asymmetry": 0.82, "Vzz_axis": "at 71° to its shortest bond (to O)", "isotope": "139La", "quadrupole_coupling_size_MHz": 64.7, "highest_NQR_line_MHz": 12.9}, "Cr": {"Vzz_1e21_V_per_m2": 2.15, "asymmetry": 0.28, "isotope": "53Cr", "quadrupole_coupling_size_MHz": 7.8, "highest_NQR_line_MHz": 3.95}, "O": {"Vzz_1e21_V_per_m2": 2.46, "asymmetry": 0.38, "isotope": "17O", "quadrupole_coupling_size_MHz": 1.52, "highest_NQR_line_MHz": 0.445}, "Se": {"Vzz_1e21_V_per_m2": -4.7, "asymmetry": 0.77}}}, "structure": {"cell": {"a": 3.992, "b": 6.1, "c": 6.68, "alpha": 68.43, "beta": 74.63, "gamma": 71.09}, "sites": [["La", "2i", 0.2061, 0.3548, 0.2552], ["Cr", "1a", 0, 0, 0], ["O", "2i", 0.1905, 0.691, 0.9206], ["Se", "2i", 0.4042, 0.7988, 0.3146]], "relaxed_in": "r²SCAN", "starting_structure": "a calculated one from the Open Quantum Materials Database"}, "ground_state": {"method": "r²SCAN", "program": "dft", "energy_above_hull_meV_per_atom": 7, "magnetic_order": "antiferromagnetic"}, "notes_on_the_results": {"notes": ["Where the asymmetry is near 1, Vzz's sign and axis say little.", "The remaining notes are on the crystal's structure and ground state.", "The crystal's relaxation began in space group C2/m with 7 atoms in the primitive cell, and didn't keep that symmetry.", "The pattern of the opposed spins is in doubt, since the order that was lowest in rougher runs seems to lack a change of structure by which the ground state gained.", "Without a U, the gap in r²SCAN of a compound with moments on an open d shell can be several times too narrow."]}, "run_times": {"this_property": ["r²SCAN single point with electric field gradients (14 atoms, 180 k-points, spin-polarised): 29 s on 16 vCPUs (AMD EPYC)."]}}